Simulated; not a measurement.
{"material": "amorphous SiO₂/largely crystalline HfO₂ with an oxide layer of 50% Ba and 50% Yb", "family": "dipole layers between amorphous silica and largely crystalline hafnia", "design": {"dopant": "Ba", "codopant": "Yb", "share": 50}, "added_cations_1e14_per_cm2": {"Ba": 3.63, "Yb": 3.63}, "method": "Learned potentials made this structure. NEP89 quenched the two films, and PET-MAD relaxed them, and then, with every mass set to 25 u, melted the middle of the stack at 5000 K, held it at 3200 K for 4.5 ps, cooled it to 1400 K in 9 ps and then to 100 K, and relaxed it. r²SCAN in VASP at 420 eV (PAW, Γ point, dipole correction) then relaxed it for up to 12 steps, towards 0.12 eV/Å. Atoms tagged 0 stayed where the potentials put them, and those tagged 2 moved as one body. A threshold shift is the vacuum step of a blank, which is the same stack with a layer of HfO₂, less this stack's. The learned potential is poor for open 4f shells, so it melted Lu in place of Yb, and only the DFT relaxation tells the two apart. There Yb is trivalent, with its 4f electrons held in the core, so their levels are left out of the gap. Our DFT code has no PAW file of Eu, Gd or Yb with 4f in the core, so VASP calculated these cells. The undoped ones are our DFT code's.", "check_against_measurements": "This method missed its check: for six elements, differences between mean shifts were 0.32 V off, where 0.25 was allowed and predicting no change gives 0.44. That supports a large change's direction, and not its size. The other quantities are unchecked. No measured shift was compared for Ba. No measured shift was compared for Yb.", "limits": "There is no silicon channel, gate metal or fixed charge, and the layer was put at the interface by hand. The potentials have no explicit long-range electrostatics. PET-MAD's energies favour large dipoles more than r²SCAN's do, so it probably exaggerates differences between layers. The slab's free faces can set its gap. The melt's height is fixed by an assumed volume for each oxide, which the added thickness mostly repeats.", "note": "This is one small glass. Its step scatters from glass to glass by 0.6 to 1.2 V, depending on the layer, so only the mean of many is a prediction. A state's shares are of its weight inside VASP's PAW spheres, and another division would give other shares.", "zero_of_the_shifts": "The blank only adds HfO₂ to HfO₂, which should shift nothing, yet its vacuum step lies 0.26 ± 0.05 V from that of the stack with no layer, for an unknown cause. So the zero of these shifts is unsure by about that much, and those from the blank were mostly more negative than the measured ones.", "threshold_shift_of_all_cells_V": {"mean": -0.922, "standard_error": 0.08, "cells": 127, "mean_from_the_stack_with_no_layer": -0.654}, "r2SCAN": {"vacuum_step_hafnia_less_silica_eV": -1.556, "slab_gap_eV": 4.018, "highest_filled_state_shares": {"O": 0.88, "Si": 0.01, "Hf": 0.0, "Yb": 0.11, "Ba": 0.0}, "lowest_empty_state_shares": {"O": 0.14, "Si": 0.0, "Hf": 0.86, "Yb": 0.0, "Ba": 0.0}, "threshold_shift_V": 0.789, "largest_force_left_eV_per_angstrom": 0.296, "dopants": {"Ba": {"effective_coordination_number": 6.31, "oxygen_bond_angstrom": 2.736, "share_of_its_oxygens_on_Si": 0.55, "share_of_its_oxygens_on_Hf": 0.55}, "Yb": {"effective_coordination_number": 4.85, "oxygen_bond_angstrom": 2.158, "share_of_its_oxygens_on_Si": 0.48, "share_of_its_oxygens_on_Hf": 0.57}}, "Si_O_Si_bridges": 41, "oxygens_on_one_Si": 14, "O_O_bonds": 0}, "structure_from_the_learned_potentials": {"cell_angstrom": [10.5, 10.5, 29.0], "elements": "O Si Si O O Si Si O O Si O O O O O O Si Si O O O O O Si O O O O O Si O O Si Si Si O O O O O Si O Si O O Si O Si O O O O O O Si Si Si O Si O Si O O O O O Si Si Si O O O O O Hf O O O O O Hf O Hf O Hf O O O O Hf O O O O O Hf O Hf Hf O Hf O O Hf Hf O O O O Hf O O Hf O O Hf Hf O Hf Hf O Hf Hf O O O Hf O O O O Hf O Hf O O Hf Hf O O O O O O Yb Yb Ba Ba O O O Ba O O O O O Yb O Ba O Yb", "tags": "100010010110110111110011000011111010011100101100100110011100101100100111222212212121221211222221122221211212112212211212111111212112211222111111111111111111111111", "positions_angstrom": [[2.097, 1.668, 10.401], [0.858, 0.258, 6.451], [0.683, 7.931, 6.103], [0.767, 7.976, 7.733], [4.314, 1.32, 16.309], [5.648, 7.048, 6.358], [1.409, 3.101, 6.516], [5.22, 6.9, 12.066], [6.904, 7.275, 5.305], [2.344, 9.409, 13.519], [9.256, 0.404, 12.236], [8.52, 2.298, 7.978], [4.111, 1.747, 8.763], [4.204, 0.284, 10.852], [2.857, 6.079, 7.823], [2.075, 0.148, 12.462], [3.594, 6.98, 11.958], [5.165, 0.737, 9.598], [9.931, 9.607, 9.312], [1.996, 9.36, 10.077], [10.346, 3.455, 6.258], [1.143, 9.414, 5.569], [2.616, 0.247, 17.66], [8.868, 1.976, 12.295], [4.306, 6.373, 5.702], [8.108, 4.556, 6.757], [7.948, 8.412, 7.39], [8.141, 2.042, 5.505], [8.681, 2.525, 10.719], [7.695, 2.596, 9.403], [0.784, 5.486, 9.531], [3.115, 6.655, 10.412], [8.61, 5.639, 12.697], [8.178, 8.204, 5.769], [6.454, 7.945, 12.449], [1.36, 10.481, 7.974], [1.685, 6.778, 5.575], [5.771, 9.818, 9.089], [6.905, 8.893, 11.253], [3.318, 8.473, 12.609], [8.206, 0.493, 6.059], [6.148, 6.028, 7.506], [6.653, 3.362, 13.833], [6.993, 0.261, 7.154], [0.744, 3.005, 18.226], [2.571, 0.15, 10.89], [1.627, 2.932, 8.103], [8.802, 3.104, 6.582], [9.157, 5.102, 11.277], [5.395, 8.51, 7.087], [6.852, 3.969, 9.008], [10.056, 7.418, 10.78], [9.95, 2.728, 13.328], [9.749, 0.4, 6.573], [2.838, 5.842, 6.229], [2.76, 2.581, 9.198], [9.794, 6.025, 10.061], [7.882, 7.105, 12.714], [6.639, 9.308, 7.822], [1.596, 1.596, 5.883], [2.785, 0.766, 16.108], [2.412, 4.269, 5.943], [6.204, 8.67, 13.876], [6.497, 1.597, 9.862], [9.667, 7.594, 5.58], [8.064, 9.692, 5.064], [2.416, 5.612, 9.36], [0.899, 9.18, 8.824], [7.376, 5.182, 8.074], [8.61, 5.946, 8.895], [6.991, 3.365, 15.454], [3.049, 4.106, 9.789], [4.559, 6.452, 22.125], [4.229, 8.201, 23.935], [3.08, 9.951, 23.51], [7.038, 4.702, 23.889], [3.058, 8.412, 19.528], [9.482, 8.204, 23.933], [7.08, 9.955, 21.93], [1.114, 8.554, 14.071], [0.416, 1.202, 22.403], [8.516, 4.672, 20.129], [5.673, 4.701, 22.411], [9.767, 4.496, 16.437], [3.083, 2.951, 23.507], [1.785, 4.707, 23.886], [1.63, 1.695, 15.507], [7.086, 6.446, 21.928], [8.025, 0.492, 18.543], [6.922, 9.87, 19.749], [4.556, 2.952, 22.116], [4.555, 9.954, 22.125], [9.807, 6.455, 22.12], [1.784, 1.202, 23.876], [9.481, 4.707, 23.936], [4.682, 7.731, 18.397], [0.634, 8.185, 20.287], [8.336, 6.452, 23.513], [5.671, 1.204, 22.414], [9.479, 1.197, 23.931], [8.334, 2.953, 23.518], [5.394, 9.862, 18.382], [1.831, 2.956, 21.923], [1.95, 2.802, 19.815], [7.074, 3.15, 19.831], [7.086, 2.952, 21.931], [5.97, 1.259, 20.27], [9.807, 2.956, 22.127], [3.484, 3.064, 18.636], [9.831, 8.003, 18.273], [9.801, 9.952, 22.114], [7.04, 8.201, 23.881], [0.119, 3.16, 15.252], [1.831, 9.949, 21.922], [1.835, 6.451, 21.923], [7.453, 1.918, 16.769], [7.298, 6.384, 19.767], [4.225, 1.206, 23.935], [1.962, 6.586, 19.776], [3.083, 6.451, 23.511], [6.01, 2.611, 18.082], [4.453, 1.249, 18.542], [9.917, 4.626, 18.511], [5.946, 4.708, 20.276], [0.958, 4.693, 20.203], [7.411, 2.129, 13.062], [0.422, 4.706, 22.408], [9.313, 8.134, 16.42], [1.788, 8.204, 23.88], [6.985, 0.271, 15.876], [3.487, 6.072, 18.655], [8.334, 9.951, 23.512], [7.037, 1.206, 23.89], [1.795, 9.939, 19.708], [6.149, 6.376, 18.126], [4.227, 4.697, 23.93], [0.42, 8.205, 22.405], [5.669, 8.203, 22.411], [3.102, 10.112, 14.852], [9.44, 1.657, 16.195], [8.551, 2.979, 18.374], [5.85, 8.056, 20.25], [8.68, 6.237, 18.241], [4.628, 7.963, 16.459], [5.276, 9.65, 15.458], [8.956, 9.175, 11.017], [9.212, 9.958, 14.744], [4.264, 4.422, 16.728], [1.688, 4.404, 14.942], [8.29, 8.339, 19.59], [0.693, 6.442, 18.239], [7.735, 6.235, 15.859], [2.712, 5.968, 12.871], [3.127, 0.998, 20.064], [5.077, 3.436, 13.689], [7.426, 4.713, 13.307], [0.57, 1.22, 20.239], [1.176, 6.357, 14.274], [0.319, 9.788, 18.288], [2.834, 3.266, 12.796], [9.798, 5.773, 13.78], [10.003, 1.236, 18.288]]}, "structure_after_r2SCAN": {"cell_angstrom": [10.5, 10.5, 29.0], "elements": "O Si Si O O Si Si O O Si O O O O O O Si Si O O O O O Si O O O O O Si O O Si Si Si O O O O O Si O Si O O Si O Si O O O O O O Si Si Si O Si O Si O O O O O Si Si Si O O O O O Hf O O O O O Hf O Hf O Hf O O O O Hf O O O O O Hf O Hf Hf O Hf O O Hf Hf O O O O Hf O O Hf O O Hf Hf O Hf Hf O Hf Hf O O O Hf O O O O Hf O Hf O O Hf Hf O O O O O O Yb Yb Ba Ba O O O Ba O O O O O Yb O Ba O Yb", "tags": "100010010110110111110011000011111010011100101100100110011100101100100111222212212121221211222221122221211212112212211212111111212112211222111111111111111111111111", "positions_angstrom": [[2.08, 1.553, 10.357], [0.858, 0.258, 6.451], [0.683, 7.931, 6.103], [0.767, 7.976, 7.733], [4.265, 0.708, 16.009], [5.648, 7.048, 6.358], [1.409, 3.101, 6.516], [5.123, 6.454, 12.057], [6.904, 7.275, 5.305], [2.211, 9.043, 13.281], [9.214, -0.019, 12.057], [8.52, 2.298, 7.978], [4.067, 1.599, 8.697], [4.199, 0.214, 10.846], [2.857, 6.079, 7.823], [2.023, -0.08, 12.388], [3.502, 6.687, 11.992], [5.146, 0.677, 9.599], [9.93, 9.574, 9.308], [2.041, 9.258, 10.008], [10.346, 3.455, 6.258], [1.143, 9.414, 5.569], [2.497, -0.338, 17.324], [8.846, 1.553, 12.118], [4.306, 6.373, 5.702], [8.108, 4.556, 6.757], [7.948, 8.412, 7.39], [8.141, 2.042, 5.505], [8.676, 2.253, 10.626], [7.661, 2.553, 9.375], [0.787, 5.336, 9.324], [3.008, 6.441, 10.448], [8.625, 5.164, 12.421], [8.178, 8.204, 5.769], [6.4, 7.44, 12.395], [1.36, 10.481, 7.974], [1.685, 6.778, 5.575], [5.871, 9.782, 9.151], [6.743, 8.566, 11.328], [3.341, 8.25, 12.437], [8.206, 0.493, 6.059], [6.148, 6.028, 7.506], [6.567, 2.887, 13.483], [6.993, 0.261, 7.154], [0.685, 2.268, 17.701], [2.572, 0.037, 10.854], [1.627, 2.932, 8.103], [8.802, 3.104, 6.582], [9.284, 4.777, 11.003], [5.395, 8.51, 7.087], [6.852, 3.969, 9.008], [10.106, 7.232, 10.7], [9.948, 2.326, 13.076], [9.749, 0.4, 6.573], [2.838, 5.842, 6.229], [2.751, 2.465, 9.156], [9.852, 5.876, 9.922], [7.839, 6.595, 12.398], [6.639, 9.308, 7.822], [1.596, 1.596, 5.883], [2.722, 0.216, 15.799], [2.412, 4.269, 5.943], [6.32, 7.937, 13.948], [6.399, 1.639, 9.828], [9.667, 7.594, 5.58], [8.064, 9.692, 5.064], [2.416, 5.48, 9.299], [0.899, 9.18, 8.824], [7.376, 5.182, 8.074], [8.593, 5.986, 8.846], [6.848, 2.895, 15.117], [3.081, 3.984, 9.735], [4.51, 5.657, 21.6], [4.18, 7.406, 23.41], [3.032, 9.157, 22.984], [6.989, 3.907, 23.364], [2.975, 7.636, 19.038], [9.434, 7.41, 23.408], [7.032, 9.16, 21.405], [0.933, 8.194, 13.684], [0.368, 0.407, 21.878], [8.448, 3.945, 19.649], [5.625, 3.906, 21.886], [9.529, 3.768, 16.08], [3.035, 2.156, 22.982], [1.737, 3.912, 23.36], [1.664, 1.222, 15.185], [7.038, 5.651, 21.403], [7.994, -0.295, 18.022], [6.885, 9.107, 19.198], [4.508, 2.157, 21.591], [4.506, 9.159, 21.6], [9.759, 5.66, 21.595], [1.736, 0.407, 23.35], [9.433, 3.912, 23.411], [4.594, 6.934, 17.958], [0.561, 7.374, 19.756], [8.288, 5.657, 22.988], [5.623, 0.409, 21.889], [9.431, 0.403, 23.406], [8.286, 2.158, 22.993], [5.346, 9.1, 17.804], [1.782, 2.161, 21.398], [1.88, 2.021, 19.307], [7.041, 2.404, 19.356], [7.038, 2.157, 21.406], [5.928, 0.468, 19.762], [9.758, 2.161, 21.602], [3.461, 2.338, 18.242], [9.896, 7.197, 17.823], [9.752, 9.157, 21.59], [6.992, 7.406, 23.356], [0.122, 2.584, 14.976], [1.782, 9.154, 21.397], [1.787, 5.656, 21.398], [7.444, 1.363, 16.286], [7.246, 5.65, 19.267], [4.177, 0.411, 23.41], [1.924, 5.79, 19.3], [3.035, 5.656, 22.986], [5.998, 1.909, 17.653], [4.441, 0.573, 18.157], [9.841, 3.862, 18.082], [5.902, 3.95, 19.782], [0.892, 3.9, 19.724], [7.365, 1.61, 12.856], [0.373, 3.911, 21.883], [9.8, 7.14, 15.846], [1.739, 7.409, 23.355], [6.852, -0.262, 15.484], [3.472, 5.267, 18.262], [8.286, 9.156, 22.986], [6.989, 0.411, 23.365], [1.768, 9.202, 19.217], [6.111, 5.653, 17.628], [4.179, 3.903, 23.405], [0.372, 7.41, 21.88], [5.621, 7.408, 21.886], [2.993, 9.511, 14.678], [9.39, 0.964, 15.706], [8.548, 2.174, 17.988], [5.808, 7.3, 19.747], [8.672, 5.528, 17.809], [4.348, 7.207, 16.069], [5.153, 9.012, 15.346], [8.796, 8.829, 10.814], [8.934, 9.184, 14.355], [4.151, 3.71, 16.21], [1.549, 3.992, 14.821], [8.238, 7.608, 19.014], [0.702, 5.612, 17.747], [7.64, 5.573, 15.446], [2.604, 5.797, 12.991], [3.095, 0.244, 19.65], [4.997, 3.028, 13.317], [7.434, 4.171, 12.916], [0.516, 0.434, 19.725], [0.878, 6.078, 14.473], [0.292, 9.003, 17.792], [2.663, 3.212, 12.555], [9.738, 5.313, 13.563], [9.969, 0.445, 17.756]]}, "run_times": ["melt and quench of 2 cells with the learned potential PET-MAD, 64 runs (162 atoms): 2,030 to 5,521 s each on 4 vCPUs (AMD EPYC, Intel Xeon).", "r²SCAN relaxation in VASP, 128 runs (162 atoms): 865 to 6,816 s each on 16 vCPUs (AMD EPYC, Intel Xeon).", "HSE06 single point in VASP, 4 runs (162 atoms): 1,138 to 2,024 s each on 16 vCPUs (AMD EPYC, Intel Xeon)."]}